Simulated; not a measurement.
{"formula": "CuAlO2", "space_group": "P6_3/mmc", "property": "phonon-limited carrier mobility", "of": {"carriers": "electrons"}, "method": {"name": "Iterated Boltzmann equation with all phonons and electron–phonon matrix elements in PBEsol at the structure given, dipoles and quadrupoles included, on bands that our own script fitted to HSE06's, without spin–orbit coupling", "program": "ABINIT 10.8.3, and our DFT code for HSE06's bands", "known_error": "It leaves out defects, dopants, polarons and two-phonon scattering, and in our tests ten mobilities of crystals without oxygen came out 0.7 to 3.2 times those measured, and those of KTaO₃'s and anatase's electrons, which lie in bands of d states, five and eight times."}, "notes": ["The conductivity mass is the harmonic mean over three axes.", "Values without an axis are means over directions.", "The acoustic phonons' share is that of the resistivity's mean over directions, on the coarser mesh of wavevectors.", "The remaining notes are on the crystal's structure and ground state.", "r²SCAN puts Cu's and Ag's filled d levels too high, so such a compound's gap is typically 0.8 to 1.5 eV too narrow, and can close."], "values": {"drift_mobility_300K_cm2_per_V_s": 130, "drift_mobility_by_axis_300K_cm2_per_V_s": {"a": 84, "c": 210}, "weighted_mobility_300K_cm2_per_V_s": 90, "diffusion_coefficient_300K_cm2_per_s": 3.4, "momentum_relaxation_time_300K_fs": 51, "acoustic_branches_share_of_resistance_to_nearest_5_percent": 20, "conductivity_mass_300K_in_electron_masses": 0.71, "conductivity_mass_by_axis_300K_in_electron_masses": {"a": 1.2, "c": 0.39}, "density_of_states_mass_of_all_valleys_300K_in_electron_masses": 0.8, "effective_density_of_states_300K_1e19_per_cm3": 1.8, "modelled_seebeck_coefficient_at_1e18_per_cm3_300K_microvolt_per_K": -420, "modelled_highest_power_factor_300K_microwatt_per_cm_K2": 10, "electronic_permittivity": 4.7, "static_permittivity": 8.5, "highest_phonon_energy_meV": 105}, "structure": {"cell": {"a": 2.845, "c": 11.295}, "sites": [["Cu", "2c", "1/3", "2/3", 0.25], ["Al", "2a", 0, 0, 0], ["O", "4f", "1/3", "2/3", 0.0853]], "relaxed_in": "r²SCAN", "starting_structure": "a measured one from the Crystallography Open Database"}, "ground_state": {"method": "r²SCAN", "program": "our DFT code", "energy_above_hull_meV_per_atom": 0, "magnetic_order": "none"}, "notes_on_the_results": {"notes": ["The electrons lie in one valley at Γ. The band's next minimum is 0.31 eV further from the gap, in six valleys near k = (0.43, 0, 0) in the cell's reciprocal vectors. The valleys' places and number are PBEsol's.", "The permittivities are PBEsol's, with its gap widened by 1.67 eV, as much as HSE06 widens it between PBEsol's edges. 1/ε∞ − 1/ε₀, together with the polar phonons' energy, sets how strongly those of long wavelength scatter. At shorter wavelengths the scattering keeps more of PBEsol's own screening.", "The Seebeck coefficient and the power factor are from a model with these carriers alone, in which the conductivity is a power of the energy, fitted to the Boltzmann equation's solution. The power factor is the highest within the doping that the model covers, at about 2 × 10¹⁹ per cm³. The model leaves out scattering by dopants, screening by their carriers, and phonon drag. In our tests on 19 samples of seven crystals, within the doping that it covers, it gave 0.3 to 1.4 times the measured Seebeck coefficients, and typically 0.8 times. It gave 1.2 to 6 times four measured power factors. Whether a crystal with so wide a gap can be doped that far isn't calculated.", "With PBEsol's own bands (conductivity mass 0.73 mₑ) and electronic permittivity (5.8), the mobility would be about 1.1 times as high. With a third as many wavevectors for the carriers, the mobility is 7% higher. That is for the mean. The coarser mesh gives 89 in the basal plane and 230 along c."]}, "run_times": {"this_property": ["ABINIT, PBEsol search for band valleys with its ground state (8 atoms): 5.4 min on 32 vCPUs (AMD EPYC).", "ABINIT, PBEsol DFPT electron–phonon coupling with its ground state and iterative Boltzmann mobilities (8 atoms, 72-point q-mesh, k-meshes up to 52×52×22 near the band edge): 66 min on 60 vCPUs (Intel Xeon)."]}}